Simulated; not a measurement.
{"formula": "Na2AuSb", "space_group": "Cmcm", "property": "point defect", "of": {"defect": "Te on Sb's site"}, "method": {"name": "DD-RSH-CAM supercell at one k-point, with the atoms held where r²SCAN+rVV10 left them after a search in PBEsol, and corrected for its size", "program": "VASP 6.6.1, with our DFT code for the band gap and the permittivities, and pydefect 0.10.1 for the correction", "known_error": "Seventeen donors' levels were 0.19 eV from measured ones on average, but the six deeper than 0.1 eV were 0.4 off and the worst 1.7."}, "notes": ["Charges from +1 to −1 were calculated, in a supercell of 48 atoms whose images lie 10.9 Å apart. There, at one mean-value k-point, away from Γ, VASP relaxed twelve defect structures with PBEsol, and then, with r²SCAN+rVV10, the best at each charge that the defect held. A relaxation stops, often at its first step in the second functional, once it is predicted to gain under 4 meV more in the first or 8 meV in the second, and that gain is counted. One that runs out of steps may have up to 50 meV left. The size correction (after Kumagai and Oba) uses a static permittivity of 11 to 29 by axis.", "Only the nearest neighbours are listed, so longer bonds may be left out.", "A shallow level's depth isn't the hybrid's own, since the model takes its mass and permittivity from the study in r²SCAN.", "The remaining notes are on the crystal's structure and ground state.", "Without spin–orbit coupling, a narrow gap in r²SCAN+rVV10 of a compound of Sb, Te, Hg or Tl can be too wide as well as too narrow.", "With spin–orbit coupling a gap in r²SCAN+rVV10 is usually too narrow, so it needn't be nearer the real one than the gap without."], "caution": "Some of these results are doubtful; see the notes after them.", "values": {"host_band_gap_eV": 0.8, "stable_charges": [1, 0], "further_charges_may_be_stable": true, "transition_levels": [{"charges": "+1/0", "above_valence_band_eV": 0.8, "below_conduction_band_eV": 0.0, "kind": "shallow donor"}]}, "structure": {"cell": {"a": 9.181, "b": 7.519, "c": 5.82}, "sites": [["Na", "8g", 0.1784, 0.3365, 0.25], ["Au", "4a", 0, 0, 0], ["Sb", "4c", 0, 0.7019, 0.25]], "relaxed_in": "r²SCAN+rVV10", "starting_structure": "a measured one from the Crystallography Open Database"}, "ground_state": {"method": "r²SCAN+rVV10", "program": "our DFT code", "energy_above_hull_meV_per_atom": 0, "magnetic_order": "none"}, "notes_on_the_results": {"notes": ["VASP then ran DD-RSH-CAM on two of the defect's structures and on the perfect cell, with the atoms held. Those are the states that were stable in r²SCAN or might become so, and the hybrid hasn't tested any other charge. The valence-band top is the perfect cell's highest level, moved by r²SCAN's step from its k-point to the true top, and the gap of 0.8 eV is DD-RSH-CAM's by our DFT code. These values leave out spin–orbit coupling, which narrows the ground state's gap by 0.15 eV. DD-RSH-CAM's share of exact exchange falls from 100% at short range to 7% at long range, which is the inverse of the crystal's electronic permittivity, and is half way between at 0.4 Å. Where a band edge is made of d levels whose shell isn't full, DD-RSH-CAM's gap can be far too wide: by 1 to 3 eV in the monoxides from MnO to NiO (Liu et al., 2020, J. Phys.: Condens. Matter 32, 015502). In our tests it is 0.7 eV too wide in TiO₂, whose shell is empty, and in LiCoO₂, whose cobalt has no moment, it is 6.5 eV where HSE06 gives 4.2.", "As the Fermi level rises through the gap, the defect's charge goes from +1 to 0. (+1/0) is shallow: no deeper state of its electron was found, and a hydrogen-like model with a calculated band mass of 0.25 free-electron masses binds it by under 0.01 eV. No negative state was found to be stable in the gap.", "Counting from the valence-band top, the study from r²SCAN+rVV10's energies, in HSE06's gap of 0.7 eV, has (+1/0) shallow, under 0.01 eV from the conduction-band bottom by a hydrogen-like model.", "At a charge of +1, it has 2 Au at 2.71 Å and 8 Na at 3.15 to 3.44 Å, where Sb had 2 Au at 2.67 Å and 8 Na at 3.12 to 3.35 Å.", "At a charge of −1 the extra electrons spread widely from each of the search's usual starting structures that settled in PBEsol, whose conduction band lies too low. So four distorted starting structures were relaxed again at a k-point where that band lies 0.23 eV higher. None gave a settled structure with those electrons localised in the gap. A DX centre isn't ruled out."]}, "run_times": {"this_property": ["Our DFT code, r²SCAN DFPT permittivity and Born charges with their ground state (8 atoms, 192 k-points, 1,200-point k-mesh for the density and further k-points of its own for the field's response): 89 s on 16 vCPUs (AMD EPYC).", "Our DFT code, RPA@r²SCAN dielectric matrix at one q-point with its ground state (8 atoms, 2 k-points, 838 empty bands, 150 eV screening cutoff): 18 s on 16 vCPUs (Intel Xeon).", "Our DFT code, DD-RSH-CAM single point (8 atoms, 105 k-points): 1.7 min on 16 vCPUs (Intel Xeon).", "Our DFT code, DD-RSH-CAM's screened stand-in single point with band energies (8 atoms, 105 k-points, bands at 7 k-points): 2.1 min on 16 vCPUs (AMD EPYC).", "Our DFT code, r²SCAN single point, 2 runs (8 atoms): 9 s (48 k-points) and 17 s (192 k-points) on 4 vCPUs (Intel Xeon).", "Our DFT code, r²SCAN single point with band energies, 2 runs (8 atoms, 120 k-points): 19 s (bands at 64 k-points) and 23 s (bands at 118 k-points) on 4 vCPUs (AMD EPYC).", "Our DFT code, HSE06 single point with band energies (8 atoms, 105 k-points, bands at 7 k-points): 1.9 min on 16 vCPUs (AMD EPYC).", "Our DFT code, r²SCAN single point with band energies (8 atoms, 108 k-points, bands at 4 k-points): 11 s on 4 vCPUs (AMD EPYC).", "Our DFT code, r²SCAN DFPT Γ-point phonons, permittivity and Born charges with their ground state (8 atoms, 192 k-points, 1,200-point k-mesh for the density and further k-points of its own for the field's response): 1.8 min on 16 vCPUs (AMD EPYC).", "pydefect, finite-size charge corrections, 12 runs: 2 to 4 s each on 4 vCPUs (Intel Xeon), summing to 31 s.", "Its runs, timed or not, include those on the perfect crystal, and the semilocal search for the defect's structures."]}}